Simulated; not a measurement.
{"formula": "FeInGaO4", "space_group": "Imma", "property": "magnetic ordering temperature, exchange couplings and magnons", "method": {"name": "r²SCAN+U (U = 2.5 eV on Fe) fit to collinear orders' energies, with a classical Monte Carlo", "program": "The DFT code and UppASD 6.0.2", "known_error": "On oxides and fluorides with a U it was mostly too low, and came within a quarter of the measured ordering temperature for 7 of 9 in our first test but only 1 of 11 in a second, where it gave 0.1 to 2 times the measured one, and it was far too high for a ferromagnetic iodide."}, "notes": ["The couplings are from the energies of collinear orders, with the relaxed crystal held. 15 runs were made, in cells of up to 28 atoms. The k-meshes have 64 to 125 points.", "The Curie–Weiss temperature is much rougher than an ordering temperature, and can have the wrong sign where couplings compete.", "A coupling's neighbours are the number of such pairs that an atom of its first site has, on average.", "With the same couplings, quantum spins S would have mean-field and Curie–Weiss temperatures (S + 1)/S times as large as these classical ones.", "With a U the couplings and magnons may still be too strong. Classical spins order too low, which can hide that in the temperature.", "The remaining notes are on the crystal's structure and ground state.", "In our tests on oxides, the gap in r²SCAN with a U missed measured ones by 0.5 eV on average, and was about as often too wide as too narrow.", "r²SCAN+U can choose the wrong magnetic order, or give one to a crystal that really has none."], "caution": "Some of these results are doubtful; see the notes after them.", "values": {"neel_temperature_K": 15, "mean_field_temperature_K": 26, "curie_weiss_temperature_K": -44, "model_keeps_the_order": true, "magnon_bandwidth_meV": 4.5, "fastest_magnon_speed_km_per_s": 2.1, "mean_spins_with_what_they_induce_μB": {"Fe": 4.0}, "chief_couplings": [{"pair": "Fe–Fe", "distance_Å": 3.0, "neighbours": 2, "spins": "opposed", "J_meV": -2.18}, {"pair": "Fe–Fe", "distance_Å": 5.99, "neighbours": 2, "spins": "parallel", "J_meV": -0.4}, {"pair": "Fe–Fe", "distance_Å": 6.12, "neighbours": 4, "spins": "opposed", "J_meV": -0.67}, {"pair": "Fe–Fe", "distance_Å": 6.12, "neighbours": 4, "spins": "opposed", "J_meV": -0.41}, {"pair": "Fe–Fe", "distance_Å": 6.24, "neighbours": 2, "spins": "parallel", "J_meV": -0.78}, {"pair": "Fe–Fe", "distance_Å": 6.93, "neighbours": 4, "spins": "opposed", "J_meV": -0.1}]}, "structure": {"cell": {"a": 5.993, "b": 6.245, "c": 8.646}, "sites": [["Fe", "4c", 0.25, 0.25, 0.25], ["In", "4a", 0, 0, 0], ["Ga", "4e", 0, 0.25, 0.6308], ["O", "8h", 0, 0.0017, 0.2508], ["O", "8i", 0.2499, 0.25, 0.4988]], "relaxed_in": "r²SCAN+U (U = 2.5 eV on Fe)", "starting_structure": "a calculated one from the Alexandria database"}, "ground_state": {"method": "r²SCAN+U", "program": "dft", "energy_above_hull_meV_per_atom": 25, "magnetic_order": "antiferromagnetic"}, "notes_on_the_results": {"notes": ["They are fitted to E = −Σ J e·e over pairs of unit vectors, so a positive J favours parallel spins. There are 7 couplings, out to 6.9 Å, which take in those of longer bonds. Of the couplings, 1 is too small to tell from none, and taken as none. The fit misses the energies by 0.02 meV per spin, where those energies span 9.1 meV per spin.", "All of one atom's couplings add up to: Fe +6.75 meV. In such a sum each counts as positive where it favours this order. In the model, parallel spins lie 9.1 meV per spin above this order, with the structure held.", "Cooled in UppASD, the model ends in a spiral or canted state, under 0.01 meV per spin below this order. That gain is only 0.1% of the cooled state's energy. In that state the Fe–Fe pairs at 6.12 Å that are opposed in this order have a mean cosine of −0.94, and the Fe–Fe pairs at 6.24 Å that are parallel in this order have a mean cosine of +0.77. That is so near to this order that it counts as the same.", "The magnons are from linear spin-wave theory without anisotropy. The long waves' speed in the slowest direction couldn't be settled.", "The remaining notes are on the crystal's structure and ground state.", "The lowest calculated mixture of competing phases rests on the fitted energy of Fe, with which that metal's compounds are usually off by 0.1 eV for each of its atoms, and seldom by over 0.3. Alloys and other metal-rich compounds of Fe are left out in r²SCAN+U, and one of them might lower the mixture."]}, "run_times": {"this_property": ["r²SCAN+U single point, 13 runs (28 atoms, spin-polarised): from 15 s (72 k-points) to 38 s (64 k-points) on 16 vCPUs (AMD EPYC), summing to 4.8 min.", "r²SCAN+U single point, 2 runs (14 atoms, 5×5×5 k-mesh, spin-polarised): 18 to 21 s each on 4 vCPUs (AMD EPYC).", "UppASD, classical Heisenberg Monte Carlo temperature scan with the model's ground state and spin waves (4 spins and 36 couplings per cell, supercells of some thousands of spins): 39 s on 16 vCPUs (Intel Xeon).", "Together these used 90 vCPU-minutes."]}}